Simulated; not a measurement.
{"formula": "RuO2", "space_group": "Pa-3", "property": "the elastic constants, and the bulk, shear and Young's moduli", "method": {"name": "small strains, starting from the crystal as relaxed in BEEF-vdW", "program": "VASP 6.6.1", "run_in": "BEEF-vdW", "as_run": ["VASP strained the relaxed crystal, in BEEF-vdW."], "in_general": "The cell is strained slightly along each independent direction, its atoms are relaxed, and the elastic constants are read from the stresses, in the ground state's own method and magnetic order. The moduli are Hill's means for a dense polycrystal at 0 K. They say how a perfect crystal gives at first, and nothing of when it yields or breaks. Our DFT code, VASP or ABINIT gives the forces and stresses, and our own scripts fit the constants to them. Outside our DFT code they also relax the atoms, and they correct VASP's stress for its cutoff."}, "notes": ["VASP strained the relaxed crystal, in BEEF-vdW."], "structure": {"cell": {"a": 4.901}, "sites": [["Ru", "4a", 0, 0, 0], ["O", "8c", 0.351, 0.351, 0.351]], "relaxed_in": "BEEF-vdW", "starting_structure": "a calculated one from the Materials Project"}, "values": {"bulk_modulus_in_GPa": 263, "shear_modulus_in_GPa": 143, "Young's_modulus_in_GPa": 363}, "notes_on_the_results": {"notes": ["Elastic constants in GPa (atoms relaxed under strains of about 2%): C₁₁ = 437, C₁₂ = 176, C₄₄ = 152.", "A polycrystal, by Hill's mean: bulk modulus 263 GPa, shear modulus 143 GPa, Young's modulus 363 GPa, Poisson's ratio 0.27."]}, "run_times": {"this_calculation": ["The learned potential PET-OMat, finite-difference Hessian to precondition DFT's relaxation, 2 runs (12 atoms): 11 s each on 4 vCPUs (Intel Xeon).", "VASP, BEEF-vdW relaxation in a fixed cell for the elastic constants, 2 runs (12 atoms, 12×12×12 k-mesh, 3 steps): 18 min each on 16 vCPUs (Intel Xeon).", "Together these used 9.7 vCPU-hours."]}}